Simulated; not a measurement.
{"formula": "Sc6SbS5", "space_group": "C2/m", "property": "plasma frequency and Fermi velocity", "method": {"name": "r²SCAN", "program": "The DFT code and BoltzTraP2 26.3.1", "known_error": "In our tests on 28 metals, its plasma frequencies missed the measured ones by 13% in the median and were mostly too high, most of all in the magnets Fe and FeSn, at 1.7 and 2.6 times the measured."}, "notes": ["BoltzTraP2 interpolated the bands from 6105 irreducible k-points. The sums over the Fermi surface are at 300 K, without spin–orbit coupling. The plasma frequency is Drude's, unscreened. All electrons are taken to have one mean free path λ, which isn't calculated. Correlations that make electrons heavier are left out."], "structure": {"cell": {"a": 6.52, "b": 11.3, "c": 6.55, "beta": 109.48}, "sites": [["Sc", "4i", 0.2629, 0, 0.7354], ["Sc", "8j", 0.2339, 0.3257, 0.7329], ["Sb", "2a", 0, 0, 0], ["S", "2d", 0, 0.5, 0.5], ["S", "4g", 0, 0.3323, 0], ["S", "4h", 0, 0.1613, 0.5]], "relaxed_in": "r²SCAN", "starting_structure": "a calculated one from the Alexandria database"}, "values": {"plasma_frequency_eV": 3.64, "rms_fermi_velocity_1e5_m_per_s": 4.5, "resistivity_times_mean_free_path_1e-16_ohm_m2": 17.7, "lowest_plasma_frequency_eV": 3.08, "highest_plasma_frequency_eV": 3.92, "resistivity_times_mean_free_path_along_best_axis_1e-16_ohm_m2": 15.9, "resistivity_times_mean_free_path_along_worst_axis_1e-16_ohm_m2": 22.5}, "ground_state": {"method": "r²SCAN", "program": "dft", "energy_above_hull_meV_per_atom": 63, "magnetic_order": "none"}, "notes_on_the_results": {"notes": ["The plasma frequency is 3.92 eV along b, 3.87 at 12° from the normal to the bc plane and 3.08 at 12° from c, with a root mean square of 3.64. On their own k-mesh, these sums have 0.48 states per eV and atom at the Fermi level.", "The resistivity times λ is 15.9 × 10⁻¹⁶ Ω m² along b, 16.1 at 11° from the normal to the bc plane and 22.5 at 11° from c, with a harmonic mean of 17.7."]}, "run_times": {"this_property": ["r²SCAN single point with band energies, 12 runs (12 atoms, 6×6×6 k-mesh): from 12 s (bands at 94 k-points) to 57 s (bands at 1,527 k-points) on 16 vCPUs (AMD EPYC), summing to 6.2 min.", "BoltzTraP2, band interpolation and Boltzmann transport, 4 runs (12 atoms, 6 bands): from 3 s (94 irreducible k-points) to 16 s (1,957 irreducible k-points) on 4 vCPUs (Intel Xeon), summing to 28 s.", "BoltzTraP2, band interpolation and Boltzmann transport (12 atoms, 6 bands, 6,105 irreducible k-points): 86 s on 32 vCPUs (Intel Xeon).", "Together these used 2.5 vCPU-hours."]}}